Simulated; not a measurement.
{"series": "the step X–H + H in a bond of the channel → bare X + H₂, in a cell of charge +1 (X is the site's own atom), at the dangling bonds in a stack of SiO₂ on the polar faces of 4H-SiC", "what_changes": "the site", "about": "These values are gathered from the members' own records, and the series may have further members that aren't given here. A pair of members is compared in the methods that have both. The methods disagree on it if two put it in opposite orders, each by more than any stated margin, and it's otherwise too close to tell if one is within that margin. Signs are counted likewise. A percentage is null where the mean size is within the margin. Agreement between methods doesn't show that they're right.", "quantities": [{"quantity": "the barrier from the start, in eV", "methods_and_checks": ["Plane-wave PAW DFT, with waves that fade out about a cutoff of 510 eV and end at 561, the one k-point (¼, ¼, ¼) and 0.01 eV of Gaussian smearing. A learned potential proposed each route, and r²SCAN and HSE06 each relaxed its ends and its elastic band, unless a member's note says otherwise. The other hybrids are single points on HSE06's path, and the other functionals on r²SCAN's. Each member has its own lowest route, so the partner atoms can differ, as well as what the series changes. A route has a start and an end. Each is this route's own local minimum, with the reactants or the products side by side, and their lowest form can lie well under it. A site alone was relaxed once from the clean stack's structure, with no search for lower forms. Against 10 measured activation energies of H₂'s reaction with dangling bonds and of the H's loss, with zero-point terms, HSE06 was 0.35 eV off on average (16% of their size). That missed our marks, but beat predicting no change between like cases. The others' mean misses were: HISS 0.36 eV (17%), r²SCAN 0.39 eV (18%). At the Si and Ge of a channel, its barriers counted from H₂ in the gas were on average 0.33 eV too low (21%), and its energies to free an H atom 0.48 eV too high (18%). Some of the measured barriers count from H₂ dissolved in the oxide, which could move that first error by 0.1 eV (6%) either way. Those are all in Si, SiGe, SiC or SiO₂, and no other material's, passivant's or step's energy was checked. For SiO₂ on the polar faces of 4H-SiC, the HSE06 barrier for holes from 4H-SiC into amorphous SiO₂, at its (0001) face, is 0.64 eV (23%) under the median of 4 laboratories' measurements, which span 1.1 eV. For SiO₂ on the polar faces of 4H-SiC, the HSE06 barrier for electrons from the valence edge of 4H-SiC into amorphous SiO₂, at its (0001) face, is 0.72 eV (12%) under one laboratory's measurement."], "members": [{"member": "a dangling bond on C, backed by three Si, at H184, 0.8 Å into the 4H-SiC from interface 2, the C face, (000-1), of 4H-SiC under SiO₂", "note": "In HSE06 and r²SCAN the program warned that an end may lie above its minimum, which would make the barrier from it too low. In HSE06 the path from the end has to climb at least 1.25 eV out of a well past the top, which is more than its barrier. So no rate is given that way. In HSE06 the path passes a well of at least 1.25 eV, so it is more than one step, and only one of its tops was climbed. In HSE06 the path dips at least 0.92 eV under its start on that side of the top, so the barrier from that dip is higher. In r²SCAN the path from the end has to climb at least 1.18 eV out of a well past the top, which is more than its barrier. So no rate is given that way. In r²SCAN the path passes a well of at least 1.18 eV, so it is more than one step, and only one of its tops was climbed. In r²SCAN the path dips at least 1.18 eV under its start on that side of the top, so the barrier from that dip is higher.", "HSE06": 2.11, "HISS": 2.3}, {"member": "a dangling bond on Si, backed by three C, at H183, 0.8 Å into the 4H-SiC from interface 1, the Si face, (0001), of 4H-SiC under SiO₂", "note": "In HSE06 and r²SCAN the end's H₂ is stretched, so it is bound to the site and not free. In HSE06 the program warned that an end may lie above its minimum, which would make the barrier from it too low.", "HSE06": 0.52, "HISS": 0.65, "r²SCAN": 0.5}], "agreement": {"margin": 0.05, "all methods": {"on_each_member's_sign": {"agree": 2, "disagree": 0}, "on_each_pair's_order": {"agree": 1, "disagree": 0}}, "HISS against HSE06": {"on_each_member's_sign": {"agree": 2, "disagree": 0}, "on_each_pair's_order": {"agree": 1, "disagree": 0}, "mean_difference": 0.16, "mean_absolute_difference_as_percent_of_the_mean_size": 12.2, "mean_absolute_difference_in_changes_between_members_as_percent_of_their_mean_size": 3.8}}}, {"quantity": "the reverse barrier, in eV", "methods_and_checks": ["Plane-wave PAW DFT, with waves that fade out about a cutoff of 510 eV and end at 561, the one k-point (¼, ¼, ¼) and 0.01 eV of Gaussian smearing. A learned potential proposed each route, and r²SCAN and HSE06 each relaxed its ends and its elastic band, unless a member's note says otherwise. The other hybrids are single points on HSE06's path, and the other functionals on r²SCAN's. Each member has its own lowest route, so the partner atoms can differ, as well as what the series changes. A route has a start and an end. Each is this route's own local minimum, with the reactants or the products side by side, and their lowest form can lie well under it. A site alone was relaxed once from the clean stack's structure, with no search for lower forms. Against 10 measured activation energies of H₂'s reaction with dangling bonds and of the H's loss, with zero-point terms, HSE06 was 0.35 eV off on average (16% of their size). That missed our marks, but beat predicting no change between like cases. The others' mean misses were: HISS 0.36 eV (17%), r²SCAN 0.39 eV (18%). At the Si and Ge of a channel, its barriers counted from H₂ in the gas were on average 0.33 eV too low (21%), and its energies to free an H atom 0.48 eV too high (18%). Some of the measured barriers count from H₂ dissolved in the oxide, which could move that first error by 0.1 eV (6%) either way. Those are all in Si, SiGe, SiC or SiO₂, and no other material's, passivant's or step's energy was checked. For SiO₂ on the polar faces of 4H-SiC, the HSE06 barrier for holes from 4H-SiC into amorphous SiO₂, at its (0001) face, is 0.64 eV (23%) under the median of 4 laboratories' measurements, which span 1.1 eV. For SiO₂ on the polar faces of 4H-SiC, the HSE06 barrier for electrons from the valence edge of 4H-SiC into amorphous SiO₂, at its (0001) face, is 0.72 eV (12%) under one laboratory's measurement."], "members": [{"member": "a dangling bond on C, backed by three Si, at H184, 0.8 Å into the 4H-SiC from interface 2, the C face, (000-1), of 4H-SiC under SiO₂", "note": "In HSE06 and r²SCAN the program warned that an end may lie above its minimum, which would make the barrier from it too low. In HSE06 the path from the end has to climb at least 1.25 eV out of a well past the top, which is more than its barrier. So no rate is given that way. In HSE06 the path passes a well of at least 1.25 eV, so it is more than one step, and only one of its tops was climbed. In HSE06 the path dips at least 0.92 eV under its start on that side of the top, so the barrier from that dip is higher. In r²SCAN the path from the end has to climb at least 1.18 eV out of a well past the top, which is more than its barrier. So no rate is given that way. In r²SCAN the path passes a well of at least 1.18 eV, so it is more than one step, and only one of its tops was climbed. In r²SCAN the path dips at least 1.18 eV under its start on that side of the top, so the barrier from that dip is higher.", "HSE06": 0.42, "HISS": 0.4}, {"member": "a dangling bond on Si, backed by three C, at H183, 0.8 Å into the 4H-SiC from interface 1, the Si face, (0001), of 4H-SiC under SiO₂", "note": "In HSE06 and r²SCAN the end's H₂ is stretched, so it is bound to the site and not free. In HSE06 the program warned that an end may lie above its minimum, which would make the barrier from it too low.", "HSE06": 0.92, "HISS": 0.98, "r²SCAN": 0.89}], "agreement": {"margin": 0.05, "all methods": {"on_each_member's_sign": {"agree": 2, "disagree": 0}, "on_each_pair's_order": {"agree": 1, "disagree": 0}}, "HISS against HSE06": {"on_each_member's_sign": {"agree": 2, "disagree": 0}, "on_each_pair's_order": {"agree": 1, "disagree": 0}, "mean_difference": 0.02, "mean_absolute_difference_as_percent_of_the_mean_size": 6.0, "mean_absolute_difference_in_changes_between_members_as_percent_of_their_mean_size": 16.0}}}, {"quantity": "the reaction energy, in eV", "methods_and_checks": ["Plane-wave PAW DFT, with waves that fade out about a cutoff of 510 eV and end at 561, the one k-point (¼, ¼, ¼) and 0.01 eV of Gaussian smearing. A learned potential proposed each route, and r²SCAN and HSE06 each relaxed its ends and its elastic band, unless a member's note says otherwise. The other hybrids are single points on HSE06's path, and the other functionals on r²SCAN's. Each member has its own lowest route, so the partner atoms can differ, as well as what the series changes. A route has a start and an end. Each is this route's own local minimum, with the reactants or the products side by side, and their lowest form can lie well under it. A site alone was relaxed once from the clean stack's structure, with no search for lower forms. Against 10 measured activation energies of H₂'s reaction with dangling bonds and of the H's loss, with zero-point terms, HSE06 was 0.35 eV off on average (16% of their size). That missed our marks, but beat predicting no change between like cases. The others' mean misses were: HISS 0.36 eV (17%), r²SCAN 0.39 eV (18%). At the Si and Ge of a channel, its barriers counted from H₂ in the gas were on average 0.33 eV too low (21%), and its energies to free an H atom 0.48 eV too high (18%). Some of the measured barriers count from H₂ dissolved in the oxide, which could move that first error by 0.1 eV (6%) either way. Those are all in Si, SiGe, SiC or SiO₂, and no other material's, passivant's or step's energy was checked. For SiO₂ on the polar faces of 4H-SiC, the HSE06 barrier for holes from 4H-SiC into amorphous SiO₂, at its (0001) face, is 0.64 eV (23%) under the median of 4 laboratories' measurements, which span 1.1 eV. For SiO₂ on the polar faces of 4H-SiC, the HSE06 barrier for electrons from the valence edge of 4H-SiC into amorphous SiO₂, at its (0001) face, is 0.72 eV (12%) under one laboratory's measurement."], "members": [{"member": "a dangling bond on C, backed by three Si, at H184, 0.8 Å into the 4H-SiC from interface 2, the C face, (000-1), of 4H-SiC under SiO₂", "note": "In HSE06 and r²SCAN the program warned that an end may lie above its minimum, which would make the barrier from it too low. In HSE06 the path from the end has to climb at least 1.25 eV out of a well past the top, which is more than its barrier. So no rate is given that way. In HSE06 the path passes a well of at least 1.25 eV, so it is more than one step, and only one of its tops was climbed. In HSE06 the path dips at least 0.92 eV under its start on that side of the top, so the barrier from that dip is higher. In r²SCAN the path from the end has to climb at least 1.18 eV out of a well past the top, which is more than its barrier. So no rate is given that way. In r²SCAN the path passes a well of at least 1.18 eV, so it is more than one step, and only one of its tops was climbed. In r²SCAN the path dips at least 1.18 eV under its start on that side of the top, so the barrier from that dip is higher.", "HSE06": 1.69, "HISS": 1.9}, {"member": "a dangling bond on Si, backed by three C, at H183, 0.8 Å into the 4H-SiC from interface 1, the Si face, (0001), of 4H-SiC under SiO₂", "note": "In HSE06 and r²SCAN the end's H₂ is stretched, so it is bound to the site and not free. In HSE06 the program warned that an end may lie above its minimum, which would make the barrier from it too low.", "HSE06": -0.4, "HISS": -0.33, "r²SCAN": -0.38}], "agreement": {"margin": 0.05, "all methods": {"on_each_member's_sign": {"agree": 2, "disagree": 0}, "on_each_pair's_order": {"agree": 1, "disagree": 0}}, "HISS against HSE06": {"on_each_member's_sign": {"agree": 2, "disagree": 0}, "on_each_pair's_order": {"agree": 1, "disagree": 0}, "mean_difference": 0.14, "mean_absolute_difference_as_percent_of_the_mean_size": 13.4, "mean_absolute_difference_in_changes_between_members_as_percent_of_their_mean_size": 6.7}}}]}